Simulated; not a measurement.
{"formula": "Ho3NTe3", "space_group": "P2_1/c", "property": "orbital make-up of the electronic states", "method": {"name": "r²SCAN+rVV10, with Löwdin's projections of the states", "program": "our DFT code", "known_error": "In our tests on 61 crystals, our DFT code and VASP agreed within 0.05 eV on a centre and 1 point on a share nine times in ten, but another choice of orbitals often changes a share by 10 to 60% of itself, and typically moves a centre by 0.1 eV, or by 0.3 for an early metal's d and 0.7 for a metal's p."}, "notes": ["Our DFT code projects the states on free atoms' orbitals, made orthogonal by Löwdin's method, and our own script averages over energy, so counts and shares are approximate.", "A shell's centre is the mean energy of the middle 80% of its filled states, over all its element's atoms, and its marks are the means around their 10% and 90% points. Its count includes its share of the bonds, so a formally empty shell has one too.", "What a shell has below the lowest energy that is counted, as in the 2s bands of N, O and F, is left out, so its count can be short.", "Energies are from the valence-band top, and states are counted down to −12 eV, or −17 for Te 5s. A shell may have gaps between its marks, so its centre is a mean and needn't be a level. Weight in a distant band can pull a mark far out, and the centre too.", "The shares of the highest filled and the lowest empty state are means over any states that are degenerate with them. Those within 0.3 eV can differ, since a flatter band nearby can outweigh that state.", "The rest of the states lies in shells that aren't named, such as most elements' outer s, or in no orbital, as between the atoms. Most metals' empty p shells aren't projected on, so their neighbours' counts and shares take in part of that weight.", "The d shell of Ho is wide enough to take in part of the neighbours' states, so its weight in the filled states can be too high.", "These states are calculated without spin–orbit coupling, which would split Te 5p.", "The remaining notes are on the crystal's structure and ground state.", "Ho is calculated as trivalent, with its 4f electrons held in the core, so their moment and levels are left out. Its PAW file is pslibrary's, regenerated with an added f projector that was set by agreement with VASP.", "The gap in r²SCAN+rVV10 is typically 20 to 30% too narrow, by our tests.", "With spin–orbit coupling a gap in r²SCAN+rVV10 is usually too narrow, so it needn't be nearer the real one than the gap without.", "The ground state's values with spin–orbit coupling are our DFT code's without it, plus the changes that VASP finds in r²SCAN, since our DFT code can't add it with our PAW files that hold 4f electrons in the core."], "caution": "The crystal's structure or ground state is in some doubt; see the notes after the results.", "structure": {"cell": {"a": 8.016, "b": 11.828, "c": 8.572, "beta": 109.03}, "sites": [["Ho", "4e", 0.1019, 0.0229, 0.362], ["Ho", "4e", 0.2669, 0.7098, 0.1538], ["Ho", "4e", 0.3401, 0.0878, 0.795], ["N", "4e", 0.1737, 0.5351, 0.1236], ["Te", "4e", 0.0084, 0.234, 0.6881], ["Te", "4e", 0.2746, 0.519, 0.5851], ["Te", "4e", 0.4538, 0.1911, 0.5172]], "relaxed_in": "r²SCAN+rVV10", "starting_structure": "a calculated one from the Materials Project"}, "values": {"filled_shells": {"Ho 5d": {"electrons_per_atom": 1.8, "centre_eV": -2.9, "lower_mark_eV": -7.9, "upper_mark_eV": -1.3}, "N 2p": {"electrons_per_atom": 4.1, "centre_eV": -2.77, "lower_mark_eV": -4.0, "upper_mark_eV": -1.5}, "Te 5s": {"electrons_per_atom": 1.7, "centre_eV": -10.7, "lower_mark_eV": -11.2, "upper_mark_eV": -9.8}, "Te 5p": {"electrons_per_atom": 4.6, "centre_eV": -2.23, "lower_mark_eV": -3.9, "upper_mark_eV": -0.8}}, "shares_within_0.3_eV_of_the_valence_band_top_percent": {"Te 5p": 84, "Ho 5d": 9, "N 2p": 4, "the rest": 3}, "shares_within_0.3_eV_of_the_conduction_band_bottom_percent": {"Ho 5d": 84, "Te 5p": 7, "N 2p": 1, "Te 5s": 1, "the rest": 7}, "shares_of_the_highest_filled_state_percent": {"Te 5p": 88, "Ho 5d": 5, "N 2p": 4, "the rest": 3}, "shares_of_the_lowest_empty_state_percent": {"Ho 5d": 83, "Te 5p": 7, "N 2p": 1, "Te 5s": 1, "the rest": 9}}, "ground_state": {"method": "r²SCAN+rVV10", "program": "our DFT code", "energy_above_hull_meV_per_atom": 3, "magnetic_order_without_4f_moments": "none"}, "notes_on_the_results": {"notes": ["The remaining notes are on the crystal's structure and ground state.", "Learned potentials relaxed some other structures of this formula and put them higher, and DFT didn't calculate them, so one may still be lower.", "The ground state's band edges weren't searched for again with spin–orbit coupling, so its gap with that may be too wide."]}, "run_times": {"this_property": ["Our DFT code, r²SCAN+rVV10 single point with density of states (28 atoms, 36 k-points, 280-point k-mesh for the density of states): 2.6 min on 16 vCPUs (AMD EPYC)."]}}